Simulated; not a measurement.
{"formula": "HgZn3S4", "space_group": "P-43m", "property": "elastic stiffness", "method": {"name": "r²SCAN, from the stresses under strains of about 1% with the atoms relaxed, at 0 K", "program": "dft", "known_error": "In our tests of r²SCAN on semiconductors and insulators without moments, the bulk modulus was typically 6% from the measured one (167 crystals), and the shear modulus 4%, mostly too high (57)."}, "notes": ["The constants are the independent ones, in Voigt's notation.", "The first three moduli are a polycrystal's, as Hill's means of Reuss's and Voigt's bounds, and they give the sound speeds and the Debye temperature. The hydrostatic bulk modulus is a single crystal's, in the limit of zero pressure. The minimum conductivity is Cahill's estimate of what vibrations alone would carry in the same solid fully disordered, at high temperature, and isn't the crystal's.", "An elastically stable crystal can still have unstable vibrations.", "The values leave out spin–orbit coupling.", "The remaining notes are on the crystal's structure and ground state.", "The gap in r²SCAN is typically 20 to 30% too narrow, by our tests."], "values": {"bulk_modulus_GPa": 73.0, "shear_modulus_GPa": 27.9, "young_modulus_GPa": 74.2, "poisson_ratio": 0.33, "elastically_stable": true, "elastic_constants_GPa": {"C11": 95.9, "C12": 61.6, "C44": 38.6}, "density_g_per_cm3": 5.18, "hydrostatic_bulk_modulus_GPa": 73.0, "bulk_modulus_bounds_GPa": [73.0, 73.0], "shear_modulus_bounds_GPa": [25.7, 30.0], "universal_anisotropy_index": 0.84, "bulk_over_shear_modulus": 2.62, "young_moduli_along_x_y_z_GPa": [47.7, 47.7, 47.7], "linear_compressibilities_along_x_y_z_per_TPa": [4.56, 4.56, 4.56], "longitudinal_sound_speed_km_per_s": 4.61, "transverse_sound_speed_km_per_s": 2.32, "mean_sound_speed_km_per_s": 2.6, "debye_temperature_K": 281, "minimum_lattice_thermal_conductivity_W_per_m_K": 0.68}, "structure": {"cell": {"a": 5.52}, "sites": [["Hg", "1a", 0, 0, 0], ["Zn", "3c", 0, 0.5, 0.5], ["S", "4e", 0.2644, 0.2644, 0.2644]], "relaxed_in": "r²SCAN", "starting_structure": "a calculated one from the Alexandria database"}, "ground_state": {"method": "r²SCAN", "program": "dft", "energy_above_hull_meV_per_atom": 25, "magnetic_order": "none"}, "run_times": {"this_property": ["r²SCAN relaxation in a fixed cell for the elastic constants, 3 runs (8 atoms, 108 k-points): from 10 s (2 steps) to 23 s (5 steps) on 4 vCPUs (AMD EPYC), summing to 51 s."]}}